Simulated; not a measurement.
{"step": "Ir(acac)(CO)* → Ir(acac)* + CO*", "abbreviations": {"acac": "acetylacetonate, C5H7O2"}, "face": "Ir(100)", "about": "Part of a network of reactions for the thermal atomic layer deposition of Ir on itself. The slab was cut from the crystal at rev-vdW-DF2's lattice (a = 3.859 Å), and is 7.7 Å thick, with its lowest 60% of atoms held. In rev-vdW-DF2 its surface energy is 22% above that of the lowest face that was tried, (111). In rev-vdW-DF2's tests of this slab with Cl, CO and an adatom, a finer k-mesh than the energies' moved an energy of adsorption by up to 0.009 eV (0.5%), a wider cell (where the site was the same) by 0.02 eV (0.9%), and more held layers by 0.06 eV (3.3%), where the percentages are of those energies' mean size. This face is as it was cut. A real clean Ir(100) takes on a denser, nearly hexagonal top layer, which many adsorbates undo, and which wasn't calculated.", "method": "Plane-wave PAW DFT in our DFT code. rev-vdW-DF2 made the structures and vibrations, from starts that learned potentials proposed, and r²SCAN+rVV10, optB88-vdW and RPBE are single points on those structures. optB88-vdW is close kin to rev-vdW-DF2, so their agreement shows little, and RPBE has no dispersion, so it binds large fragments too weakly. A star marks what is adsorbed. Each fragment is alone in its cell on a clean face, where a film that grows is crowded and rough. Energies are electronic, with no zero-point energy unless they say so. The slab is Ir125, with its lowest 75 atoms held, in a cell of 1.86 nm² by 25 Å, with a dipole correction. Its k-mesh is 2×2 shifted for structures and 3×3 shifted for energies, which are extrapolated from a Gaussian smearing of 0.2 eV. Each energy had a search for lower electronic states. rev-vdW-DF2's also tested for a magnet, and the other methods have spin only where it found one. Wavenumbers are with the slab held still, so by the reduced mass the stretch of a bond to one of its atoms is too low, by up to about half where that atom is much the lighter. Reactants and products are each at their lowest found, and apart, from runs that aren't among those timed here. Atoms count as bonded within 1.22 times the sum of their covalent radii plus 0.1 Å, and hollows of different stacking aren't told apart.", "search": "The learned potential PET-MAD began 18 scans and 40 guesses with the bonds half made, and refined the lowest, which it also tried at 24 other places. Another learned potential climbed from 32 copies of the lowest tops. DFT tried 3 of the lowest paths, and a lower one may exist. Moves between sites and conformers are taken to be faster than the step. One calculator jumped between all these structures, which is the likely cause of any warning on its trajectory's energy.", "known_errors": ["Against 15 barriers of small molecules on Ru, Rh, Ir and NiAl, derived from measurements (three are those of functionals that match molecular beams, one of them RPBE), the mean absolute error was 0.41 eV (46% of the mean size) in rev-vdW-DF2, 0.50 (55%) in r²SCAN+rVV10, 0.35 (39%) in optB88-vdW and 0.16 (18%) in RPBE. On average rev-vdW-DF2 put the 7 from the gas 0.56 eV (77%) too low, the 5 splittings on the surface 0.29 eV (31%) too low and the 3 recombinations 0.28 eV (22%) too high. In rev-vdW-DF2, 29 differences between them of over 0.2 eV (0.87 on average) were 58% off, and 86% had the right sign. So rev-vdW-DF2 missed our pass mark (0.2 eV and 25%, with differences under 50% off and 85% right in sign). RPBE met it. Trends between faces are barely tested. No measured case had a halogen, a precursor or a large ligand, or was on Mo or a silicide.", "In all 26 whole reactions that were checked against tabulated enthalpies (of metal halides, carbonyls and RuO₄), all four methods put the way from the gaseous precursor to the film too far uphill, by a mean 1.6 to 1.9 eV a molecule (47% to 57% of the mean size). Their spread doesn't show this error, and how it's shared among the steps is unknown.", "A random 162 steps were searched again on PET-MAD alone, about three times as hard and from another seed. In rev-vdW-DF2 its top was over 0.1 eV lower (about 14% of a typical barrier) in 24, and that much higher in 11. Only 10 of the lower ones were converged saddles that lead to the products, and those were at most 0.5 eV lower.", "As a test of the program alone, VASP made r²SCAN+rVV10 single points on the same structures for 1099 steps of smaller fragments without spin. Its barriers differed from our DFT code's by a mean 0.004 eV (0.6% of their mean size), and by at most 0.03."], "outcome": "The top is a saddle that was converged on DFT's forces, with a negative curvature along its mode. DFT relaxations from its two sides gave the structures before and after it. Those could stop at 0.05 eV/Å, so either may be a shelf and no true minimum.", "top_above_the_reactants_eV": {"rev-vdW-DF2": 0.34, "r²SCAN+rVV10": 0.32, "optB88-vdW": 0.3, "RPBE": 0.37, "range": "0.07 eV, 21% of their mean size (0.04 eV without RPBE)"}, "reaction_energy_eV": {"rev-vdW-DF2": -0.19, "r²SCAN+rVV10": -0.22, "optB88-vdW": -0.22, "RPBE": -0.15, "range": "0.07 eV, 36% of their mean size (0.03 eV without RPBE)", "signs": "agree"}, "rates": {"about": "By transition-state theory, at kT/h over the highest in free energy of the top and the two sides, with no tunnelling, diffusion or count of equivalent paths. Where two fragments meet, a constant is per site, and is to be multiplied by both coverages. The adsorbate's atoms vibrate harmonically on a rigid slab, with imaginary modes and those under 50 cm⁻¹ raised to that, which understates the entropy of what is loosely bound.", "°C": [200, 300, 400], "forward": {"rev-vdW-DF2_zero_point_change_to_the_top_eV": -0.02, "rev-vdW-DF2_prefactor_over_the_top_at_300_°C_per_s": "4.9e+12", "log10_rate_constant_per_s": {"rev-vdW-DF2": [9.3, 9.9, 10.3], "r²SCAN+rVV10": [9.4, 10.0, 10.4], "optB88-vdW": [9.7, 10.2, 10.6], "RPBE": [8.9, 9.6, 10.1], "range": [0.8, 0.6, 0.5], "range_without_RPBE": [0.4, 0.3, 0.3]}}, "backward": {"rev-vdW-DF2_zero_point_change_to_the_top_eV": -0.01, "rev-vdW-DF2_prefactor_over_the_top_at_300_°C_per_s": "3.2e+12", "log10_rate_constant_per_s": {"rev-vdW-DF2": [7.0, 8.0, 8.7], "r²SCAN+rVV10": [6.8, 7.8, 8.5], "optB88-vdW": [7.1, 8.1, 8.7], "RPBE": [7.1, 8.0, 8.7], "range": [0.3, 0.3, 0.2], "range_without_RPBE": [0.3, 0.3, 0.2]}}}, "in_rev-vdW-DF2": {"apart": {"Ir(acac)(CO)*": "Ir to 4 Ir; C to 1 Ir (×2); O to 1 Ir (×2); C to 2 Ir", "Ir(acac)*": "Ir to 4 Ir; C to 1 Ir (×3); O to 1 Ir", "CO*": "C to 1 Ir"}, "along_the_path": {"before": {"eV_against_the_top_on_the_structures_mesh": -0.15, "parting_Ir1–C16_Å": 2.02, "bonded": "Ir to 4 Ir; C to 1 Ir (×3); O to 1 Ir"}, "top": {"eV_against_the_top_on_the_structures_mesh": 0.0, "parting_Ir1–C16_Å": 2.5, "bonded": "Ir to 4 Ir; C to 1 Ir (×3); O to 1 Ir"}, "after": {"eV_against_the_top_on_the_structures_mesh": -0.04, "parting_Ir1–C16_Å": 2.97, "bonded": "Ir to 4 Ir; C to 1 Ir (×3); O to 1 Ir"}}, "at_the_top": {"bonds_to_the_slab_Å": {"Ir1–Ir(s)": [2.51, 2.56, 2.59, 2.64], "C6–Ir(s)": [2.19], "C8–Ir(s)": [2.16], "O15–Ir(s)": [2.08], "C16–Ir(s)": [1.86]}, "own_bonds_Å": {"C2–C6": 1.52, "Ir1–O7": 1.92, "C6–O7": 1.4, "C6–C8": 1.51, "C8–C10": 1.45, "C10–C11": 1.5, "C10–O15": 1.3, "Ir1–C16": 2.5, "C16–O17": 1.17}, "bader_charge_e": -0.48, "bader_charges_e": {"Ir1": 0.35, "C2": 0.02, "C6": 0.43, "O7": -0.9, "C8": -0.11, "C10": 0.72, "C11": 0.01, "O15": -1.04, "C16": 0.9, "O17": -1.08}, "work_function_eV": {"clean": 5.81, "with_it": 5.32}, "d_band_centre_of_the_bonded_atoms_when_clean_eV": -2.03, "largest_move_of_a_slab_atom_Å": 0.35, "wavenumbers_cm-1": "79i 44 73 83 101 105 109 130 166 168 209 220 264 287 306 313 361 398 420 467 471 485 565 603 673 772 854 905 926 973 990 996 1049 1121 1181 1317 1331 1333 1366 1401 1406 1409 1416 1934 2897 2916 2954 2980 3001 3016 3027", "structure_Å": "Ir1 0.00 0.00 1.74; C2 -3.01 1.79 2.89; H3 -2.96 2.06 3.96; H4 -3.82 2.38 2.42; H5 -3.25 0.72 2.82; C6 -1.66 2.09 2.26; O7 -0.69 1.34 2.93; C8 -1.40 3.58 2.18; H9 -2.21 4.16 2.64; C10 -0.11 4.22 2.36; C11 -0.06 5.53 3.09; H12 0.12 5.30 4.15; H13 -0.99 6.10 3.01; H14 0.79 6.14 2.73; O15 1.03 3.65 2.10; C16 1.59 -1.90 2.11; O17 1.74 -2.17 3.23; Ir(s) -1.35 -1.44 0.07; Ir(s) -1.50 1.38 0.19; Ir(s) 1.49 -1.61 0.28; Ir(s) 1.39 1.21 0.03; Ir(s) -1.43 4.05 0.07; Ir(s) 1.38 3.98 0.07"}}, "notes": ["Whatever has over nine atoms other than H is in a wider cell than the rest. Each energy is taken against its own cell's clean slab."], "run_times": ["a search for a fragment's poses with the learned potential PET-MAD (142 atoms): 2,333 s on 16 vCPUs (Intel Xeon).", "a search for a step's saddles with the learned potential PET-MAD (142 atoms): 2,101 s on 16 vCPUs (Intel Xeon).", "rev-vdW-DF2 search for a saddle and its ends in our DFT code, with the learned potential PET-MAD choosing the steps (142 atoms): 2,606 s on 16 vCPUs (AMD EPYC).", "rev-vdW-DF2 relaxation of a slab in our DFT code (125 atoms): 186 s on 16 vCPUs (Intel Xeon).", "a run of our DFT code that needed more memory, 2 runs (125 to 142 atoms): 450 to 660 s each on 16 vCPUs (Intel Xeon).", "rev-vdW-DF2 single point on a slab in our DFT code, with a search for lower electronic states, 2 runs (125 to 142 atoms): 421 to 863 s each on 32 vCPUs (AMD EPYC, Intel Xeon).", "r²SCAN+rVV10 single point on a slab in our DFT code, with a search for lower electronic states, 2 runs (125 to 142 atoms): 405 to 915 s each on 16 vCPUs (AMD EPYC, Intel Xeon).", "optB88-vdW single point on a slab in our DFT code, with a search for lower electronic states, 2 runs (125 to 142 atoms): 155 to 417 s each on 16 vCPUs (AMD EPYC, Intel Xeon).", "RPBE single point on a slab in our DFT code, with a search for lower electronic states, 2 runs (125 to 142 atoms): 231 to 242 s each on 16 vCPUs (Intel Xeon).", "rev-vdW-DF2 single point on a slab in our DFT code, with a search for lower electronic states (125 atoms): 291 s on 16 vCPUs (Intel Xeon).", "searches for saddles and their ends with a learned potential, and not DFT (142 atoms): 38 s on one shared H100.", "rev-vdW-DF2 force constants of an adsorbate by finite differences in our DFT code, 3 runs (142 atoms): 1,322 to 2,851 s each on 16 vCPUs (AMD EPYC, Intel Xeon)."]}